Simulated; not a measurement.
{"material": "Ir(001) on ZrO₂(100) (polar orthorhombic hafnia structure)", "family": "metal films on oxides and halides", "design": {"metal": "Ir(001)", "substrate": "o-ZrO2(100)"}, "interface": "Ir(001) on ZrO₂(100) (polar orthorhombic hafnia structure)", "metal_structure": "fcc", "model": "A clean film on a clean face, at 0 K. It is strained to a common cell with at least six of its atoms to a layer, and never to a smaller one or a multiple of that, even where the two lattices match, so it usually meets the face at many different sites. The work of adhesion is the work to part them, or twice the metal's surface energy if that is less. The contact angle follows from it by the Young–Dupré equation.", "method": "r²SCAN+rVV10 with PAW at 450 eV, in the DFT code. The learned potential PET-MAD searched for the face's reconstruction and the film's placing, and DFT relaxed the lowest that it found, with the ceramic's lower half held and the film's outer layers rigid. There is no dipole correction. Each material's crystal and surface energy, and an insulator's band edges, were calculated once beforehand, and aren't among this design's timed runs.", "check_against_measurements": {"summary": "The work of adhesion was compared with published wetting, mostly read at second hand (Harding 1970, Ogino 1973, Li 1992, Gladkikh 2015, and others). Nearly all is of liquid drops, whose works were divided by 0.78, the median ratio of the liquids' measured tensions to the calculated surface energies. On 46 pairs, changes were 0.73 J/m² off, against 0.84 for predicting none, but changes of substrate alone were no better than predicting none, and Fe, Co and Ni on silica came out about 1 J/m² too low. So the least change is supported only for a change of metal. A single contact angle, fitted to all pairs, does better, at 0.60. Pairs that reacted in the laboratory were left out, though some are allowed here, such as Ti on MgO. The angle was not scored, and the height and the barrier are unchecked. Three pairs that were found later, on Y₂O₃ and BaTiO₃, were missed by 0.4 to 0.6 J/m², and leave those figures nearly as they are. Only 16 of the listed crystals were compared, so the rest are unchecked, as are films of Sb, Bi and compounds.", "properties": {"work of adhesion": {"bar": "missed, with an error in a change of 0.73 J/m² where at most 0.45 was allowed, and 73% of signs right where 80% were needed", "least_change_taken_as_resolved": "0.8 J/m²"}}, "failed": {"a work of adhesion's change between two substrates": "an error in a change of 0.68 J/m², against a bar of 0.45 and 0.60 for predicting no change"}}, "known_limit": "The work to part is the strained film's, while the metal's surface energy is the unstrained one. The contact angle, the cap on the work of adhesion and any interface energy therefore mix the two, and may be biased where the strain changes the film's area by over 5%, as it does in this cell. The size of that bias wasn't calculated.", "work_of_adhesion_J_per_m2": 2.02, "work_to_part_J_per_m2": 2.02, "work_to_part_before_sides_relax_J_per_m2": 2.73, "work_to_part_by_PET_MAD_J_per_m2": 1.28, "given_back_as_sides_relax_J_per_m2": {"film": 0.12, "ceramic": 0.6}, "contact_angle_degrees": 116, "metal_surface_energy_J_per_m2": 3.55, "ceramic_surface_energy_mean_of_both_faces_J_per_m2": 1.82, "first_layer_above_highest_ceramic_atom_angstrom": 1.51, "first_layer_to_nearest_ceramic_atom": {"Ir–O": {"least_angstrom": 1.93, "mean_angstrom": 2.3, "film_atoms": 13, "film_atoms_near_the_least": 10, "near_means_within_angstrom": 0.35}, "Ir–Zr": {"least_angstrom": 2.69, "mean_angstrom": 3.04, "film_atoms": 13, "film_atoms_near_the_least": 7, "near_means_within_angstrom": 0.35}}, "in_the_top_angstrom_of_a_cell_of_the_bare_face": "2 O and 1 Zr", "area_angstrom2": 102.9, "film_principal_strains": [0.0402, 0.0355], "angle_as_laid_between_film_shortest_in_plane_bond_and_face_shortest_repeat_degrees": 33.6, "k_mesh": [3, 3, 1], "electron_barrier_with_HSE06_edges_eV": 2.11, "ceramic_HSE06_gap_on_its_mesh_eV": 5.52, "barrier_range_over_the_middle_atoms_eV": 0.35, "barrier_definition": "The bulk's HSE06 conduction edge, lined up on the electrostatic potential at the slab's middle atoms, less the slab's r²SCAN+rVV10 Fermi level. The range is the span of those atoms' line-ups. That span is between single sites of a thin, relaxed slab, and isn't the mean's error. In 173 test designs the innermost atoms alone moved the mean by at most about 0.25 eV.", "bulk_HSE06_and_r2SCAN_edges_seconds_on_16_CPUs": 137, "crystals": ["ZrO₂ is indexed in Pca21, with a = 5.271 Å, b = 5.061 Å, c = 5.084 Å, as DFT relaxed it. It started from the Materials Project's entry mp-556605, which PET-MAD relaxed first."], "structure_relaxed_by_PET_MAD": {"cell_angstrom": [[10.123, 0.0, 0.0], [0.0, 10.169, 0.0], [0.0, 0.0, 28.302]], "elements": ["O", "O", "O", "O", "O", "O", "O", "O", "Zr", "Zr", "Zr", "Zr", "Zr", "Zr", "Zr", "Zr", "O", "O", "O", "O", "O", "O", "O", "O", "O", "O", "O", "O", "O", "O", "O", "O", "Zr", "Zr", "Zr", "Zr", "Zr", "Zr", "Zr", "Zr", "O", "O", "O", "O", "O", "O", "O", "O", "O", "O", "O", "O", "O", "O", "O", "O", "Zr", "Zr", "Zr", "Zr", "Zr", "Zr", "Zr", "Zr", "O", "O", "O", "O", "O", "O", "O", "O", "O", "O", "O", "O", "O", "O", "O", "O", "Zr", "Zr", "Zr", "Zr", "Zr", "Zr", "Zr", "Zr", "O", "O", "O", "O", "O", "O", "O", "O", "Ir", "Ir", "Ir", "Ir", "Ir", "Ir", "Ir", "Ir", "Ir", "Ir", "Ir", "Ir", "Ir", "Ir", "Ir", "Ir", "Ir", "Ir", "Ir", "Ir", "Ir", "Ir", "Ir", "Ir", "Ir", "Ir", "Ir", "Ir", "Ir", "Ir", "Ir", "Ir", "Ir", "Ir", "Ir", "Ir", "Ir", "Ir", "Ir", "Ir", "Ir", "Ir", "Ir", "Ir", "Ir", "Ir", "Ir", "Ir", "Ir", "Ir", "Ir", "Ir"], "positions_angstrom": [[5.091, 1.287, 5.5], [5.091, 6.371, 5.5], [0.03, 1.287, 5.5], [0.03, 6.371, 5.5], [2.5, 4.002, 5.714], [2.5, 9.087, 5.714], [7.562, 4.002, 5.714], [7.562, 9.087, 5.714], [1.214, 2.564, 6.45], [1.214, 7.648, 6.45], [6.276, 2.564, 6.45], [6.276, 7.648, 6.45], [3.838, 5.182, 6.616], [3.838, 0.098, 6.616], [8.9, 5.182, 6.616], [8.9, 0.098, 6.616], [2.753, 1.661, 7.29], [2.753, 6.746, 7.29], [7.814, 1.661, 7.29], [7.814, 6.746, 7.29], [0.113, 3.856, 7.591], [0.113, 8.94, 7.591], [5.174, 3.856, 7.591], [5.174, 8.94, 7.591], [0.116, 1.322, 8.09], [0.116, 6.406, 8.09], [5.177, 1.322, 8.09], [5.177, 6.406, 8.09], [2.794, 4.3, 8.458], [2.794, 9.384, 8.458], [7.855, 4.3, 8.458], [7.855, 9.384, 8.458], [3.843, 2.582, 9.055], [3.843, 7.666, 9.055], [8.905, 2.582, 9.055], [8.905, 7.666, 9.055], [1.164, 5.119, 9.337], [1.164, 0.035, 9.337], [6.225, 5.119, 9.337], [6.225, 0.035, 9.337], [2.177, 1.831, 9.902], [2.177, 6.916, 9.902], [7.238, 1.831, 9.902], [7.238, 6.916, 9.902], [4.868, 3.814, 10.425], [4.868, 8.898, 10.425], [9.93, 3.814, 10.425], [9.93, 8.898, 10.425], [4.868, 1.271, 10.615], [4.868, 6.356, 10.615], [9.93, 1.271, 10.615], [9.93, 6.356, 10.615], [2.19, 4.35, 11.139], [2.197, 9.437, 11.174], [7.238, 4.34, 11.1], [7.257, 9.404, 11.128], [1.178, 2.552, 11.663], [1.171, 7.632, 11.668], [6.241, 2.561, 11.691], [6.204, 7.642, 11.684], [3.877, 5.081, 11.981], [3.88, 0.04, 11.99], [8.902, 5.107, 11.948], [8.926, 0.001, 11.965], [2.828, 1.773, 12.631], [2.754, 6.826, 12.663], [7.871, 1.706, 12.549], [7.76, 6.762, 12.687], [0.129, 3.858, 12.919], [0.184, 8.932, 13.034], [5.173, 3.79, 13.007], [5.153, 8.905, 13.0], [0.134, 1.301, 13.331], [0.092, 6.402, 13.295], [5.236, 1.272, 13.468], [5.128, 6.341, 13.347], [2.884, 4.303, 13.798], [2.918, 9.456, 13.886], [7.741, 4.111, 13.641], [7.852, 9.287, 13.729], [3.902, 2.578, 14.427], [3.808, 7.684, 14.424], [8.891, 2.59, 14.272], [8.962, 7.743, 14.36], [1.248, 5.16, 14.46], [1.259, 0.112, 14.575], [6.324, 5.198, 14.527], [6.239, -0.116, 14.703], [2.114, 1.923, 15.167], [2.048, 6.885, 15.224], [7.699, 1.322, 15.264], [7.93, 6.215, 15.242], [5.017, 3.989, 15.606], [5.64, 8.123, 15.303], [-0.079, 3.928, 15.32], [-0.052, 9.066, 15.66], [14.756, 11.07, 17.17], [8.455, 11.879, 17.148], [6.175, 13.437, 17.2], [12.425, 12.6, 17.146], [10.036, 14.21, 17.267], [7.684, 15.833, 17.172], [5.277, 17.364, 17.079], [13.91, 14.995, 17.165], [11.636, 16.546, 17.134], [9.239, 18.087, 17.226], [6.908, 9.543, 17.347], [13.189, 18.937, 17.273], [10.865, 10.333, 17.242], [4.965, 9.141, 19.061], [8.857, 9.949, 19.047], [6.493, 11.551, 19.027], [12.748, 10.708, 19.023], [10.384, 12.24, 18.999], [8.064, 13.862, 18.988], [5.792, 15.478, 18.987], [14.286, 13.033, 19.027], [12.027, 14.582, 18.972], [9.734, 16.192, 19.006], [7.37, 17.739, 19.031], [13.607, 16.921, 18.991], [11.251, 18.5, 19.046], [14.717, 11.096, 20.885], [8.488, 11.878, 20.885], [6.152, 13.442, 20.885], [12.381, 12.66, 20.885], [10.045, 14.224, 20.885], [7.709, 15.789, 20.885], [5.373, 17.353, 20.885], [13.938, 15.007, 20.885], [11.602, 16.571, 20.885], [9.266, 18.136, 20.885], [6.93, 9.531, 20.885], [13.16, 18.918, 20.885], [10.824, 10.314, 20.885], [4.984, 9.14, 22.802], [8.877, 9.922, 22.802], [6.541, 11.487, 22.802], [12.77, 10.705, 22.802], [10.434, 12.269, 22.802], [8.098, 13.833, 22.802], [5.762, 15.398, 22.802], [14.328, 13.051, 22.802], [11.992, 14.616, 22.802], [9.656, 16.18, 22.802], [7.32, 17.744, 22.802], [13.549, 16.962, 22.802], [11.213, 18.527, 22.802]]}, "structure_relaxed_by_DFT": {"cell_angstrom": [[10.123, 0.0, 0.0], [0.0, 10.169, 0.0], [0.0, 0.0, 28.302]], "elements": ["O", "O", "O", "O", "O", "O", "O", "O", "Zr", "Zr", "Zr", "Zr", "Zr", "Zr", "Zr", "Zr", "O", "O", "O", "O", "O", "O", "O", "O", "O", "O", "O", "O", "O", "O", "O", "O", "Zr", "Zr", "Zr", "Zr", "Zr", "Zr", "Zr", "Zr", "O", "O", "O", "O", "O", "O", "O", "O", "O", "O", "O", "O", "O", "O", "O", "O", "Zr", "Zr", "Zr", "Zr", "Zr", "Zr", "Zr", "Zr", "O", "O", "O", "O", "O", "O", "O", "O", "O", "O", "O", "O", "O", "O", "O", "O", "Zr", "Zr", "Zr", "Zr", "Zr", "Zr", "Zr", "Zr", "O", "O", "O", "O", "O", "O", "O", "O", "Ir", "Ir", "Ir", "Ir", "Ir", "Ir", "Ir", "Ir", "Ir", "Ir", "Ir", "Ir", "Ir", "Ir", "Ir", "Ir", "Ir", "Ir", "Ir", "Ir", "Ir", "Ir", "Ir", "Ir", "Ir", "Ir", "Ir", "Ir", "Ir", "Ir", "Ir", "Ir", "Ir", "Ir", "Ir", "Ir", "Ir", "Ir", "Ir", "Ir", "Ir", "Ir", "Ir", "Ir", "Ir", "Ir", "Ir", "Ir", "Ir", "Ir", "Ir", "Ir"], "positions_angstrom": [[5.091, 1.287, 5.5], [5.091, 6.371, 5.5], [0.03, 1.287, 5.5], [0.03, 6.371, 5.5], [2.5, 4.002, 5.714], [2.5, 9.087, 5.714], [7.562, 4.002, 5.714], [7.562, 9.087, 5.714], [1.214, 2.564, 6.45], [1.214, 7.648, 6.45], [6.276, 2.564, 6.45], [6.276, 7.648, 6.45], [3.838, 5.182, 6.616], [3.838, 0.098, 6.616], [8.9, 5.182, 6.616], [8.9, 0.098, 6.616], [2.753, 1.661, 7.29], [2.753, 6.746, 7.29], [7.814, 1.661, 7.29], [7.814, 6.746, 7.29], [0.113, 3.856, 7.591], [0.113, 8.94, 7.591], [5.174, 3.856, 7.591], [5.174, 8.94, 7.591], [0.116, 1.322, 8.09], [0.116, 6.406, 8.09], [5.177, 1.322, 8.09], [5.177, 6.406, 8.09], [2.794, 4.3, 8.458], [2.794, 9.384, 8.458], [7.855, 4.3, 8.458], [7.855, 9.384, 8.458], [3.843, 2.582, 9.055], [3.843, 7.666, 9.055], [8.905, 2.582, 9.055], [8.905, 7.666, 9.055], [1.164, 5.119, 9.337], [1.164, 0.035, 9.337], [6.225, 5.119, 9.337], [6.225, 0.035, 9.337], [2.177, 1.831, 9.902], [2.177, 6.916, 9.902], [7.238, 1.831, 9.902], [7.238, 6.916, 9.902], [4.868, 3.814, 10.425], [4.868, 8.898, 10.425], [9.93, 3.814, 10.425], [9.93, 8.898, 10.425], [4.868, 1.271, 10.615], [4.868, 6.356, 10.615], [9.93, 1.271, 10.615], [9.93, 6.356, 10.615], [2.19, 4.357, 11.122], [2.194, 9.441, 11.154], [7.241, 4.34, 11.077], [7.255, 9.407, 11.102], [1.173, 2.553, 11.678], [1.159, 7.632, 11.683], [6.249, 2.565, 11.713], [6.203, 7.649, 11.7], [3.874, 5.081, 11.992], [3.872, 0.049, 11.991], [8.895, 5.109, 11.967], [8.919, 0.004, 11.979], [2.83, 1.785, 12.609], [2.737, 6.813, 12.661], [7.876, 1.708, 12.536], [7.748, 6.746, 12.669], [0.148, 3.87, 12.907], [0.194, 8.944, 13.023], [5.189, 3.807, 13.005], [5.159, 8.92, 12.982], [0.132, 1.306, 13.31], [0.08, 6.412, 13.282], [5.229, 1.28, 13.447], [5.117, 6.357, 13.338], [2.907, 4.314, 13.789], [2.929, 9.465, 13.854], [7.743, 4.092, 13.616], [7.851, 9.273, 13.693], [3.899, 2.58, 14.442], [3.818, 7.712, 14.428], [8.926, 2.61, 14.289], [8.975, 7.762, 14.383], [1.285, 5.201, 14.443], [1.269, 0.108, 14.554], [6.324, 5.196, 14.502], [6.254, -0.101, 14.672], [2.073, 1.969, 15.1], [1.998, 6.969, 15.175], [7.719, 1.311, 15.2], [7.924, 6.2, 15.195], [4.989, 4.022, 15.602], [5.666, 8.135, 15.277], [-0.088, 4.01, 15.288], [-0.061, 9.099, 15.633], [14.756, 11.088, 17.131], [8.46, 11.891, 17.1], [6.193, 13.414, 17.116], [12.429, 12.625, 17.082], [10.028, 14.225, 17.22], [7.678, 15.817, 17.122], [5.255, 17.337, 17.053], [13.859, 15.042, 17.094], [11.6, 16.545, 17.099], [9.199, 18.094, 17.185], [6.909, 9.558, 17.298], [13.179, 18.96, 17.208], [10.86, 10.377, 17.193], [4.95, 9.148, 18.974], [8.871, 9.96, 18.976], [6.502, 11.56, 18.945], [12.753, 10.729, 18.938], [10.38, 12.265, 18.934], [8.049, 13.869, 18.919], [5.769, 15.463, 18.915], [14.287, 13.056, 18.939], [12.013, 14.593, 18.908], [9.706, 16.207, 18.935], [7.335, 17.734, 18.954], [13.58, 16.957, 18.93], [11.221, 18.52, 18.958], [14.707, 11.105, 20.81], [8.477, 11.888, 20.81], [6.141, 13.452, 20.81], [12.371, 12.67, 20.81], [10.035, 14.234, 20.81], [7.699, 15.799, 20.81], [5.363, 17.363, 20.81], [13.928, 15.016, 20.81], [11.592, 16.581, 20.81], [9.256, 18.145, 20.81], [6.92, 9.541, 20.81], [13.149, 18.927, 20.81], [10.813, 10.323, 20.81], [4.973, 9.15, 22.727], [8.867, 9.932, 22.727], [6.531, 11.496, 22.727], [12.76, 10.714, 22.727], [10.424, 12.279, 22.727], [8.088, 13.843, 22.727], [5.752, 15.408, 22.727], [14.317, 13.061, 22.727], [11.981, 14.625, 22.727], [9.645, 16.19, 22.727], [7.309, 17.754, 22.727], [13.539, 16.972, 22.727], [11.203, 18.536, 22.727]]}, "run_times": ["search of a film's placings with PET-MAD (148 atoms): 124 s on 16 vCPUs (AMD EPYC).", "r²SCAN+rVV10 relaxation of a slab, 5 runs (52 to 148 atoms): 53 to 461 s each on 16 vCPUs (AMD EPYC, Intel Xeon).", "r²SCAN+rVV10 levels of a slab (148 atoms): 139 s on 16 vCPUs (Intel Xeon)."]}